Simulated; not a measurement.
{"material": "amorphous Hf₀.₈Al₀.₂O₁.₉ on GaSb", "family": "amorphous insulators on silicon, germanium and other cubic channels", "design": {"channel": "GaSb", "host": "Hf", "guest": "Al", "share": 0.2, "nitrogen": 0}, "what": "one periodic stack of amorphous Hf₀.₈Al₀.₂O₁.₉ and GaSb(001), with two interfaces", "formula": "Al10Ga48Hf40O107Sb40", "method": "A stack is periodic, with two abrupt interfaces on GaSb(001), and has no native oxide, interlayer, hydrogen or fixed charge. Both of the channel's faces end in Ga. The insulator has just enough extra anions to take the electrons of the faces' cut bonds. The insulator was melted and quenched between the faces by the learned potential PET-MAD, with every mass set to 25 u, under restraints that keep the channel whole, its back bonds free of anions, the anions apart and the film unpolarised. Then r²SCAN relaxed it for up to about eight steps at one k-point, with the channel's inner planes held, and lined up the two sides by the potentials at their atoms. The insulator's edges are medians over 6 cells of the glass alone, which PET-MAD quenched and r²SCAN relaxed. They are from PBE0 with 1/ε∞ of exact exchange, in one snapshot of PET-MAD's zero-point and 300 K vibrations. The channel's edges are HSE06's at r²SCAN's lattice, with the valence edge raised as spin–orbit coupling raises r²SCAN's. The code is our DFT code, but for the channel's lattice and spin–orbit shift and the glass's ε∞, which are VASP's.", "check_against_measurements": {"summary": "This method failed its check, against internal photoemission from one group on 12 channels and photoemission from seven groups on silicon. Between channels, a change in the insulator's conduction edge over the channel's valence edge was 0.68 eV off (root mean square), where 0.5 was allowed and predicting no change gives 0.70. A change of insulator was 0.69 eV off for electrons, against 0.64, and 0.87 for holes, against 0.92. Without silica, both were about twice as far off as predicting no change. Against internal photoemission, the conduction edges of insulators other than silica lay 0.5 eV too low on silicon, on average, and 0.5 eV too high on germanium. Barriers for holes were 0.7 eV too high on average, and Al₂O₃'s and HfO₂'s on silicon 0.9 to 2.3 eV too high. Nine of the alloy channels weren't compared, SiGe among them. The channel's gap, which the barrier for electrons subtracts, is unchecked, as are the density, the permittivity and the bonds.", "properties": {}}, "caveats": ["The potential feels no long-range field, and it sets where the ions near the interface end up, and so the interface's dipole. Melting eight pairs again in r²SCAN moved their mean barriers by up to 0.7 eV, and the standard errors leave that out.", "A stack has a gap if r²SCAN gives it over 0.3 eV at its one k-point. The others are averaged in, and the mean is unsound if they are the majority.", "By our own rule, a cell is partly crystallised if its cations' strongest Bragg peak is over half a perfect crystal's. Glassy ones have 0.15 to 0.4 of it, and some lie between.", "The hybrid's gaps of these glasses can miss those of real films by about 2 eV either way. Silica's is 9.9 eV against a measured 8.9 (Afanas'ev and Stesmans, 2000)."], "this_stack": {"electron_barrier_ev": 2.418, "hole_barrier_ev": 3.455, "r2scan_gap_at_one_k_point_ev": 0.942}, "mean_of_all_stacks": {"electron_barrier_ev": 2.382, "hole_barrier_ev": 3.492, "percent_with_a_gap": 100.0}, "partly_crystallised": false, "strongest_bragg_peak_of_the_cations": 0.24, "mean_atom_of_the_channel_faces": {"bonds_to_insulator_anions": 1.938, "bonds_to_insulator_cations": 0.062, "bonds_along_the_face": 0.0, "share_with_under_four_bonds": 0.125}, "largest_force_left_ev_angstrom": 0.067, "quench_ps": 13.8, "structure_from_learned_potential": {"lattice_angstrom": [[12.272, 0.0, 0.0], [0.0, 12.272, 0.0], [0.0, 0.0, 32.039]], "sites_fractional": [["Ga", 0.0232, 0.0312, 0.4808], ["Ga", 0.2174, 0.22, 0.4845], ["Ga", 0.9877, 0.4571, 0.4796], ["Ga", 0.2756, 0.7906, 0.4792], ["Ga", 0.4861, 0.9805, 0.4708], ["Ga", 0.7827, 0.2696, 0.4776], ["Ga", 0.509, 0.51, 0.4835], ["Ga", 0.7544, 0.7496, 0.497], ["Sb", 0.1313, 0.366, 0.4298], ["Sb", 0.3702, 0.1309, 0.4335], ["Sb", 0.1286, 0.8864, 0.4317], ["Sb", 0.3774, 0.631, 0.4351], ["Sb", 0.6287, 0.3786, 0.4349], ["Sb", 0.8845, 0.1309, 0.4287], ["Sb", 0.6439, 0.8721, 0.4322], ["Sb", 0.8764, 0.6247, 0.4412], ["Ga", 0.0021, 0.2526, 0.3808], ["Ga", 0.2525, 0.0036, 0.3829], ["Ga", 0.0013, 0.7515, 0.3873], ["Ga", 0.254, 0.504, 0.3848], ["Ga", 0.5014, 0.2528, 0.3854], ["Ga", 0.7541, 0.0047, 0.3835], ["Ga", 0.5071, 0.7526, 0.3852], ["Ga", 0.7525, 0.5058, 0.3861], ["Sb", 0.125, 0.125, 0.3352], ["Sb", 0.375, 0.375, 0.3352], ["Sb", 0.125, 0.625, 0.3352], ["Sb", 0.375, 0.875, 0.3352], ["Sb", 0.625, 0.125, 0.3352], ["Sb", 0.875, 0.375, 0.3352], ["Sb", 0.625, 0.625, 0.3352], ["Sb", 0.875, 0.875, 0.3352], ["Ga", 0.0, 0.0, 0.2873], ["Ga", 0.25, 0.25, 0.2873], ["Ga", 0.0, 0.5, 0.2873], ["Ga", 0.25, 0.75, 0.2873], ["Ga", 0.5, 0.0, 0.2873], ["Ga", 0.75, 0.25, 0.2873], ["Ga", 0.5, 0.5, 0.2873], ["Ga", 0.75, 0.75, 0.2873], ["Sb", 0.125, 0.375, 0.2394], ["Sb", 0.375, 0.125, 0.2394], ["Sb", 0.125, 0.875, 0.2394], ["Sb", 0.375, 0.625, 0.2394], ["Sb", 0.625, 0.375, 0.2394], ["Sb", 0.875, 0.125, 0.2394], ["Sb", 0.625, 0.875, 0.2394], ["Sb", 0.875, 0.625, 0.2394], ["Ga", 0.0, 0.25, 0.1915], ["Ga", 0.25, 0.0, 0.1915], ["Ga", 0.0, 0.75, 0.1915], ["Ga", 0.25, 0.5, 0.1915], ["Ga", 0.5, 0.25, 0.1915], ["Ga", 0.75, 0.0, 0.1915], ["Ga", 0.5, 0.75, 0.1915], ["Ga", 0.75, 0.5, 0.1915], ["Sb", 0.125, 0.125, 0.1436], ["Sb", 0.375, 0.375, 0.1436], ["Sb", 0.125, 0.625, 0.1436], ["Sb", 0.375, 0.875, 0.1436], ["Sb", 0.625, 0.125, 0.1436], ["Sb", 0.875, 0.375, 0.1436], ["Sb", 0.625, 0.625, 0.1436], ["Sb", 0.875, 0.875, 0.1436], ["Ga", 0.007, 0.9976, 0.0965], ["Ga", 0.2472, 0.2526, 0.0955], ["Ga", 0.998, 0.5004, 0.0961], ["Ga", 0.2443, 0.7568, 0.0959], ["Ga", 0.504, 0.9924, 0.0962], ["Ga", 0.747, 0.2531, 0.0969], ["Ga", 0.503, 0.4981, 0.0931], ["Ga", 0.7414, 0.7512, 0.0931], ["Sb", 0.1169, 0.3738, 0.0473], ["Sb", 0.3878, 0.1332, 0.0513], ["Sb", 0.1452, 0.8969, 0.0467], ["Sb", 0.3616, 0.625, 0.047], ["Sb", 0.6314, 0.3716, 0.0431], ["Sb", 0.8759, 0.1282, 0.0538], ["Sb", 0.5995, 0.86, 0.044], ["Sb", 0.8741, 0.6204, 0.0473], ["Ga", 0.9709, 0.2654, 0.0019], ["Ga", 0.2834, 0.049, 0.9881], ["Ga", 0.989, 0.7804, 0.0146], ["Ga", 0.2231, 0.5134, 0.0004], ["Ga", 0.5271, 0.2239, 0.9965], ["Ga", 0.7635, 0.9747, 0.0179], ["Ga", 0.4121, 0.7567, 0.9858], ["Ga", 0.7764, 0.477, 0.9958], ["O", 0.5112, 0.7238, 0.9465], ["Hf", 0.4635, 0.5825, 0.5901], ["O", 0.561, 0.6723, 0.6253], ["O", 0.6247, 0.7527, 0.5249], ["Hf", 0.9274, 0.6716, 0.5868], ["Al", 0.6441, 0.6755, 0.9388], ["O", 0.0896, 0.6457, 0.606], ["O", 0.5471, 0.0032, 0.5254], ["O", 0.1627, 0.8716, 0.8885], ["O", 0.8349, 0.9546, 0.6005], ["O", 0.4643, 0.3551, 0.8174], ["Hf", 0.4311, 0.6578, 0.878], ["O", 0.4838, 0.1932, 0.6478], ["O", 0.2285, 0.0677, 0.6499], ["O", 0.475, 0.5192, 0.9087], ["Hf", 0.6201, 0.1305, 0.555], ["O", 0.0117, 0.7865, 0.9565], ["Al", 0.0738, 0.1055, 0.9201], ["Hf", 0.0693, 0.7918, 0.6438], ["Hf", 0.4595, 0.1373, 0.9126], ["O", 0.7246, 0.1957, 0.5202], ["Al", 0.803, 0.6054, 0.787], ["O", 0.8735, 0.8742, 0.0044], ["O", 0.0694, 0.6408, 0.8829], ["Hf", 0.4891, 0.9671, 0.7342], ["O", 0.16, 0.235, 0.794], ["Hf", 0.0345, 0.945, 0.8526], ["O", 0.6622, 0.6278, 0.7786], ["O", 0.5828, 0.9849, 0.6834], ["O", 0.9287, 0.9703, 0.5156], ["Hf", 0.8749, 0.8882, 0.9381], ["Hf", 0.3056, 0.3084, 0.8263], ["O", 0.1724, 0.7893, 0.6943], ["O", 0.4178, 0.8542, 0.6856], ["O", 0.4474, 0.4312, 0.6231], ["O", 0.3591, 0.2402, 0.8815], ["Hf", 0.2506, 0.0765, 0.7692], ["Hf", 0.7933, 0.2607, 0.6384], ["O", 0.8922, 0.2839, 0.7725], ["O", 0.8316, 0.9314, 0.6926], ["O", 0.9866, 0.9932, 0.9163], ["O", 0.4642, 0.5309, 0.7435], ["O", 0.8719, 0.3741, 0.504], ["O", 0.7978, 0.4167, 0.8883], ["Hf", 0.002, 0.1763, 0.8078], ["O", 0.2225, 0.8334, 0.619], ["O", 0.6552, 0.4599, 0.8336], ["O", 0.2603, 0.3059, 0.528], ["O", 0.693, 0.184, 0.687], ["Hf", 0.3089, 0.9285, 0.9061], ["O", 0.5809, 0.1218, 0.8701], ["Hf", 0.8441, 0.7621, 0.7057], ["O", 0.3986, 0.8717, 0.4977], ["O", 0.3554, 0.9471, 0.7792], ["O", 0.8952, 0.3098, 0.5955], ["O", 0.9939, 0.0872, 0.7436], ["O", 0.0462, 0.7989, 0.8149], ["O", 0.2765, 0.4237, 0.8723], ["Hf", 0.8978, 0.4364, 0.736], ["Hf", 0.3238, 0.5799, 0.7684], ["O", 0.5706, 0.2829, 0.7543], ["O", 0.2005, 0.0565, 0.9398], ["Hf", 0.8608, 0.9763, 0.7555], ["O", 0.2447, 0.5137, 0.7135], ["Hf", 0.1688, 0.5075, 0.9064], ["Hf", 0.5111, 0.8429, 0.5469], ["O", 0.7701, 0.0067, 0.9619], ["Hf", 0.239, 0.6963, 0.5787], ["O", 0.9265, 0.1311, 0.6588], ["O", 0.6095, 0.8464, 0.8412], ["O", 0.5577, 0.3316, 0.9086], ["O", 0.3737, 0.0772, 0.7159], ["O", 0.1203, 0.124, 0.5037], ["O", 0.4004, 0.0111, 0.9501], ["O", 0.9235, 0.8212, 0.8785], ["O", 0.206, 0.3899, 0.6228], ["O", 0.019, 0.2123, 0.9502], ["O", 0.0791, 0.1146, 0.864], ["Hf", 0.1955, 0.3587, 0.7355], ["Al", 0.9077, 0.4055, 0.5573], ["Hf", 0.9159, 0.3208, 0.9129], ["O", 0.366, 0.1746, 0.7965], ["Hf", 0.149, 0.7384, 0.9282], ["O", 0.2564, 0.4326, 0.7873], ["O", 0.5242, 0.5219, 0.538], ["O", 0.2799, 0.6457, 0.9009], ["O", 0.0296, 0.9486, 0.6578], ["Al", 0.5303, 0.3133, 0.6133], ["O", 0.6278, 0.6511, 0.8836], ["O", 0.5906, 0.1353, 0.955], ["O", 0.6858, 0.1222, 0.6121], ["O", 0.8164, 0.1925, 0.9095], ["O", 0.3275, 0.3322, 0.6946], ["O", 0.9369, 0.2819, 0.8491], ["O", 0.1871, 0.1929, 0.7153], ["Hf", 0.4736, 0.9196, 0.8256], ["Hf", 0.1314, 0.833, 0.7596], ["O", 0.1462, 0.9802, 0.8019], ["O", 0.7296, 0.4157, 0.7598], ["O", 0.3933, 0.0259, 0.8674], ["O", 0.8302, 0.3391, 0.6937], ["O", 0.3317, 0.618, 0.632], ["O", 0.55, 0.8996, 0.6035], ["O", 0.5438, 0.0447, 0.7868], ["O", 0.0498, 0.4054, 0.7243], ["Hf", 0.3945, 0.3771, 0.9175], ["O", 0.3968, 0.8213, 0.8698], ["Hf", 0.5713, 0.4513, 0.7776], ["O", 0.2908, 0.8159, 0.956], ["O", 0.2745, 0.441, 0.9536], ["O", 0.8906, 0.4925, 0.7991], ["Hf", 0.7396, 0.7858, 0.8664], ["O", 0.8738, 0.3694, 0.9755], ["O", 0.011, 0.8264, 0.5857], ["O", 0.4096, 0.2518, 0.9605], ["O", 0.4038, 0.7307, 0.5671], ["O", 0.2346, 0.7139, 0.7709], ["O", 0.5266, 0.8315, 0.7661], ["O", 0.2884, 0.5423, 0.5589], ["O", 0.842, 0.68, 0.8322], ["O", 0.7744, 0.8271, 0.7651], ["O", 0.4102, 0.6037, 0.8219], ["O", 0.7628, 0.943, 0.8876], ["Al", 0.6044, 0.1085, 0.6571], ["Hf", 0.543, 0.1999, 0.8097], ["Hf", 0.5589, 0.8123, 0.6544], ["Hf", 0.0685, 0.09, 0.6884], ["O", 0.702, 0.2411, 0.8136], ["O", 0.6697, 0.7603, 0.6998], ["Hf", 0.194, 0.4154, 0.5615], ["O", 0.8655, 0.5337, 0.5738], ["O", 0.8463, 0.7664, 0.544], ["O", 0.9246, 0.0241, 0.8153], ["Hf", 0.3316, 0.1809, 0.6728], ["Al", 0.9068, 0.8994, 0.5596], ["O", 0.1993, 0.7458, 0.5243], ["Hf", 0.2686, 0.9091, 0.6714], ["Hf", 0.8037, 0.3662, 0.8245], ["O", 0.0493, 0.4096, 0.9081], ["O", 0.7567, 0.0874, 0.7573], ["Hf", 0.7088, 0.0856, 0.9116], ["O", 0.181, 0.9748, 0.7225], ["O", 0.0444, 0.4461, 0.5376], ["O", 0.91, 0.7182, 0.6491], ["Hf", 0.6368, 0.4664, 0.8952], ["O", 0.7544, 0.7639, 0.9315], ["O", 0.6642, 0.3443, 0.6242], ["O", 0.8582, 0.6087, 0.7339], ["Al", 0.9781, 0.7104, 0.8492], ["Hf", 0.3088, 0.4733, 0.6571], ["O", 0.5154, 0.2421, 0.5666], ["Al", 0.8867, 0.9937, 0.6469], ["O", 0.1417, 0.6001, 0.9642], ["Hf", 0.733, 0.2439, 0.7417], ["Al", 0.6455, 0.7581, 0.7563], ["O", 0.9799, 0.8206, 0.7338], ["O", 0.6883, 0.5425, 0.9542]]}, "structure_after_r2scan": {"lattice_angstrom": [[12.272, 0.0, 0.0], [0.0, 12.272, 0.0], [0.0, 0.0, 32.039]], "sites_fractional": [["Ga", 0.0178, 0.0261, 0.4783], ["Ga", 0.2155, 0.2136, 0.4827], ["Ga", 0.9827, 0.4519, 0.4774], ["Ga", 0.2741, 0.7854, 0.4764], ["Ga", 0.485, 0.9754, 0.4694], ["Ga", 0.7754, 0.266, 0.4751], ["Ga", 0.5067, 0.508, 0.4817], ["Ga", 0.7498, 0.7481, 0.4936], ["Sb", 0.1305, 0.3638, 0.4293], ["Sb", 0.3706, 0.1271, 0.4331], ["Sb", 0.1275, 0.8839, 0.4305], ["Sb", 0.3773, 0.6289, 0.4338], ["Sb", 0.6256, 0.3776, 0.4335], ["Sb", 0.8825, 0.1307, 0.4275], ["Sb", 0.6446, 0.8724, 0.4309], ["Sb", 0.8756, 0.6218, 0.4405], ["Ga", 0.0016, 0.2518, 0.3802], ["Ga", 0.2513, 0.0023, 0.3824], ["Ga", 0.0005, 0.7496, 0.3867], ["Ga", 0.2525, 0.502, 0.3843], ["Ga", 0.4993, 0.2509, 0.3847], ["Ga", 0.7547, 0.0052, 0.3823], ["Ga", 0.5072, 0.7515, 0.3845], ["Ga", 0.752, 0.5048, 0.3856], ["Sb", 0.125, 0.125, 0.3352], ["Sb", 0.375, 0.375, 0.3352], ["Sb", 0.125, 0.625, 0.3352], ["Sb", 0.375, 0.875, 0.3352], ["Sb", 0.625, 0.125, 0.3352], ["Sb", 0.875, 0.375, 0.3352], ["Sb", 0.625, 0.625, 0.3352], ["Sb", 0.875, 0.875, 0.3352], ["Ga", 0.0, 0.0, 0.2873], ["Ga", 0.25, 0.25, 0.2873], ["Ga", 0.0, 0.5, 0.2873], ["Ga", 0.25, 0.75, 0.2873], ["Ga", 0.5, 0.0, 0.2873], ["Ga", 0.75, 0.25, 0.2873], ["Ga", 0.5, 0.5, 0.2873], ["Ga", 0.75, 0.75, 0.2873], ["Sb", 0.125, 0.375, 0.2394], ["Sb", 0.375, 0.125, 0.2394], ["Sb", 0.125, 0.875, 0.2394], ["Sb", 0.375, 0.625, 0.2394], ["Sb", 0.625, 0.375, 0.2394], ["Sb", 0.875, 0.125, 0.2394], ["Sb", 0.625, 0.875, 0.2394], ["Sb", 0.875, 0.625, 0.2394], ["Ga", 0.0, 0.25, 0.1915], ["Ga", 0.25, 0.0, 0.1915], ["Ga", 0.0, 0.75, 0.1915], ["Ga", 0.25, 0.5, 0.1915], ["Ga", 0.5, 0.25, 0.1915], ["Ga", 0.75, 0.0, 0.1915], ["Ga", 0.5, 0.75, 0.1915], ["Ga", 0.75, 0.5, 0.1915], ["Sb", 0.125, 0.125, 0.1436], ["Sb", 0.375, 0.375, 0.1436], ["Sb", 0.125, 0.625, 0.1436], ["Sb", 0.375, 0.875, 0.1436], ["Sb", 0.625, 0.125, 0.1436], ["Sb", 0.875, 0.375, 0.1436], ["Sb", 0.625, 0.625, 0.1436], ["Sb", 0.875, 0.875, 0.1436], ["Ga", 0.0074, 0.9981, 0.0959], ["Ga", 0.2489, 0.2511, 0.0953], ["Ga", 0.9993, 0.4983, 0.096], ["Ga", 0.2469, 0.7547, 0.0956], ["Ga", 0.5031, 0.9919, 0.0959], ["Ga", 0.7471, 0.2526, 0.0967], ["Ga", 0.5039, 0.4964, 0.0928], ["Ga", 0.742, 0.7485, 0.0926], ["Sb", 0.1153, 0.3683, 0.0466], ["Sb", 0.3841, 0.1277, 0.0498], ["Sb", 0.1447, 0.8929, 0.0451], ["Sb", 0.3615, 0.6203, 0.0462], ["Sb", 0.6298, 0.3674, 0.0419], ["Sb", 0.8737, 0.1257, 0.0525], ["Sb", 0.5975, 0.8576, 0.0429], ["Sb", 0.8735, 0.6156, 0.0464], ["Ga", 0.97, 0.2608, 0.0004], ["Ga", 0.2775, 0.0329, 0.9885], ["Ga", 0.9876, 0.7747, 0.0138], ["Ga", 0.2236, 0.5058, 0.0001], ["Ga", 0.525, 0.2163, 0.996], ["Ga", 0.7633, 0.9704, 0.0169], ["Ga", 0.4158, 0.7512, 0.9851], ["Ga", 0.7756, 0.4715, 0.9947], ["O", 0.5093, 0.7156, 0.944], ["Hf", 0.4609, 0.5739, 0.589], ["O", 0.5556, 0.6638, 0.6246], ["O", 0.6165, 0.7432, 0.5197], ["Hf", 0.9193, 0.6663, 0.5845], ["Al", 0.6429, 0.6683, 0.937], ["O", 0.0823, 0.6384, 0.6016], ["O", 0.5448, 0.9945, 0.524], ["O", 0.1619, 0.8633, 0.8876], ["O", 0.8331, 0.9482, 0.5984], ["O", 0.4606, 0.3474, 0.8153], ["Hf", 0.4272, 0.6494, 0.877], ["O", 0.4812, 0.1834, 0.6453], ["O", 0.2299, 0.0546, 0.648], ["O", 0.4735, 0.511, 0.9067], ["Hf", 0.6188, 0.1214, 0.5533], ["O", 0.0097, 0.7796, 0.9554], ["Al", 0.0725, 0.097, 0.9191], ["Hf", 0.0656, 0.7827, 0.6403], ["Hf", 0.4577, 0.1274, 0.9127], ["O", 0.7198, 0.1834, 0.5161], ["Al", 0.801, 0.5972, 0.7858], ["O", 0.872, 0.8683, 0.003], ["O", 0.0673, 0.6334, 0.8826], ["Hf", 0.487, 0.9601, 0.7335], ["O", 0.157, 0.2252, 0.7913], ["Hf", 0.0338, 0.9357, 0.852], ["O", 0.6608, 0.6188, 0.7763], ["O", 0.5784, 0.977, 0.6815], ["O", 0.922, 0.9608, 0.5115], ["Hf", 0.873, 0.8806, 0.9373], ["Hf", 0.3031, 0.2999, 0.8251], ["O", 0.1639, 0.78, 0.692], ["O", 0.4138, 0.8452, 0.6835], ["O", 0.4439, 0.421, 0.6209], ["O", 0.3657, 0.2319, 0.879], ["Hf", 0.2482, 0.0672, 0.768], ["Hf", 0.7904, 0.2532, 0.6372], ["O", 0.8891, 0.2746, 0.7709], ["O", 0.8302, 0.9228, 0.691], ["O", 0.9844, 0.9856, 0.9146], ["O", 0.4615, 0.5213, 0.7417], ["O", 0.8656, 0.3696, 0.5009], ["O", 0.7951, 0.4067, 0.8869], ["Hf", 0.9999, 0.1673, 0.807], ["O", 0.2194, 0.8215, 0.6167], ["O", 0.6529, 0.4509, 0.8319], ["O", 0.2565, 0.2957, 0.5274], ["O", 0.6886, 0.1765, 0.6856], ["Hf", 0.3079, 0.9187, 0.9058], ["O", 0.5789, 0.1131, 0.8694], ["Hf", 0.8413, 0.754, 0.7047], ["O", 0.3961, 0.8667, 0.4951], ["O", 0.3537, 0.9383, 0.7778], ["O", 0.8883, 0.3036, 0.5929], ["O", 0.9913, 0.0765, 0.7418], ["O", 0.0455, 0.789, 0.8143], ["O", 0.2734, 0.4121, 0.8716], ["Hf", 0.8947, 0.4271, 0.7348], ["Hf", 0.3217, 0.5699, 0.7672], ["O", 0.5675, 0.2714, 0.7536], ["O", 0.1991, 0.0477, 0.9388], ["Hf", 0.8591, 0.9666, 0.7551], ["O", 0.2425, 0.5033, 0.7119], ["Hf", 0.1679, 0.4986, 0.9061], ["Hf", 0.5068, 0.8332, 0.5443], ["O", 0.7718, 0.0019, 0.9607], ["Hf", 0.2343, 0.6862, 0.5748], ["O", 0.9238, 0.1225, 0.657], ["O", 0.6091, 0.8375, 0.8378], ["O", 0.5585, 0.3249, 0.9072], ["O", 0.3721, 0.0706, 0.7154], ["O", 0.1156, 0.119, 0.5004], ["O", 0.3968, 0.0014, 0.9503], ["O", 0.921, 0.8138, 0.8771], ["O", 0.2009, 0.3837, 0.6208], ["O", 0.0177, 0.2055, 0.9485], ["O", 0.079, 0.1055, 0.8626], ["Hf", 0.192, 0.349, 0.734], ["Al", 0.9018, 0.3989, 0.5546], ["Hf", 0.9147, 0.3135, 0.9117], ["O", 0.3627, 0.1655, 0.7953], ["Hf", 0.1472, 0.73, 0.9278], ["O", 0.2542, 0.4228, 0.7856], ["O", 0.5203, 0.515, 0.5364], ["O", 0.2765, 0.6363, 0.8983], ["O", 0.0267, 0.9393, 0.655], ["Al", 0.5282, 0.3043, 0.6115], ["O", 0.6275, 0.6436, 0.8819], ["O", 0.5895, 0.1272, 0.9542], ["O", 0.6849, 0.1149, 0.6105], ["O", 0.8169, 0.1839, 0.9058], ["O", 0.3233, 0.3211, 0.6923], ["O", 0.9365, 0.2743, 0.8474], ["O", 0.1831, 0.1835, 0.7122], ["Hf", 0.4711, 0.9106, 0.8245], ["Hf", 0.1279, 0.824, 0.7586], ["O", 0.1433, 0.9709, 0.8001], ["O", 0.7259, 0.4059, 0.7576], ["O", 0.3927, 0.0159, 0.8671], ["O", 0.8283, 0.3309, 0.692], ["O", 0.3253, 0.6049, 0.6277], ["O", 0.5488, 0.887, 0.6013], ["O", 0.5413, 0.0375, 0.7857], ["O", 0.0469, 0.3965, 0.7226], ["Hf", 0.3944, 0.3687, 0.9163], ["O", 0.396, 0.8125, 0.8682], ["Hf", 0.5689, 0.4413, 0.7762], ["O", 0.2914, 0.8045, 0.9548], ["O", 0.2742, 0.4335, 0.9526], ["O", 0.8855, 0.4826, 0.7977], ["Hf", 0.7376, 0.779, 0.865], ["O", 0.8732, 0.3644, 0.9736], ["O", 0.0062, 0.8186, 0.582], ["O", 0.4093, 0.2442, 0.9587], ["O", 0.4003, 0.7196, 0.5639], ["O", 0.2324, 0.7045, 0.7676], ["O", 0.5232, 0.8227, 0.7638], ["O", 0.2782, 0.5338, 0.5535], ["O", 0.8407, 0.6722, 0.8306], ["O", 0.7706, 0.819, 0.7636], ["O", 0.4071, 0.5955, 0.8206], ["O", 0.7594, 0.936, 0.8859], ["Al", 0.6025, 0.1001, 0.6553], ["Hf", 0.5395, 0.1911, 0.81], ["Hf", 0.5559, 0.8051, 0.6533], ["Hf", 0.0656, 0.0797, 0.6872], ["O", 0.6995, 0.2315, 0.8119], ["O", 0.6679, 0.7518, 0.6982], ["Hf", 0.1876, 0.406, 0.5594], ["O", 0.8608, 0.5286, 0.5694], ["O", 0.8377, 0.7619, 0.5417], ["O", 0.9235, 0.0148, 0.814], ["Hf", 0.3296, 0.1694, 0.6711], ["Al", 0.9023, 0.8931, 0.5567], ["O", 0.1966, 0.7418, 0.5212], ["Hf", 0.2644, 0.8968, 0.6695], ["Hf", 0.8009, 0.356, 0.8236], ["O", 0.0467, 0.4025, 0.9044], ["O", 0.7548, 0.0776, 0.7552], ["Hf", 0.7085, 0.0783, 0.9105], ["O", 0.1788, 0.9647, 0.7208], ["O", 0.0391, 0.4354, 0.5348], ["O", 0.9059, 0.7117, 0.6474], ["Hf", 0.636, 0.4597, 0.8939], ["O", 0.7518, 0.7579, 0.9301], ["O", 0.6614, 0.3371, 0.6228], ["O", 0.8575, 0.6003, 0.7326], ["Al", 0.9759, 0.7019, 0.8488], ["Hf", 0.3053, 0.4624, 0.6555], ["O", 0.5163, 0.2348, 0.5642], ["Al", 0.8839, 0.9852, 0.6453], ["O", 0.1416, 0.5923, 0.9635], ["Hf", 0.7298, 0.2344, 0.7405], ["Al", 0.6425, 0.7496, 0.7551], ["O", 0.975, 0.8155, 0.7341], ["O", 0.6885, 0.5359, 0.9523]]}, "definitions": "The barrier for holes is the channel's valence edge less the insulator's, and that for electrons is the insulator's conduction edge less the channel's. By our own rule, the glass's valence edge passes over one filled level for every 20 anions, which in oxides usually puts it 0.2 to 0.7 eV under the highest, and with nitrogen can put it further. Its conduction edge passes over up to as many empty levels that are spread over fewer than ten atoms.", "run_times": ["r²SCAN and HSE06 on the channel's crystal in our DFT code (8 atoms): 64 s on 16 vCPUs (AMD EPYC).", "melt, quench and vibrations of the glass with PET-MAD, 6 runs (116 atoms): 1,861 to 2,797 s each on 4 vCPUs (AMD EPYC).", "r²SCAN relaxation of the glass in our DFT code, 6 runs (116 atoms): 190 to 754 s each on 16 vCPUs (AMD EPYC, Intel Xeon).", "levels of the glass in our DFT code, once with HSE06 and twice with dielectric-dependent PBE0, 6 runs (116 atoms): 586 to 992 s each on 16 vCPUs (AMD EPYC, Intel Xeon).", "melt and quench of the insulator on the channel with PET-MAD, 10 runs (245 atoms): 1,078 to 1,524 s each on 16 vCPUs (AMD EPYC).", "r²SCAN relaxation of the stack in our DFT code, 10 runs (245 atoms): 314 to 802 s each on 16 vCPUs (AMD EPYC, Intel Xeon)."]}